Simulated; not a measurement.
{"material": "amorphous Al₀.₉Ti₀.₁O₁.₅₅ on monolayer WS₂", "family": "amorphous insulators on monolayer channels", "design": {"channel": "WS2", "host": "Al", "guest": "Ti", "share": 0.1, "nitrogen": 0}, "what": "one periodic stack of amorphous Al₀.₉Ti₀.₁O₁.₅₅ and monolayer WS₂, with two interfaces", "formula": "Al46Ti5W12H8O83S24", "method": "A stack is periodic, with one perfect trigonal prismatic sheet of 12 formula units between the two faces of a film of the insulator. The film was melted and quenched alone by the learned potential PET-MAD, with every mass set to 25 u, and four hydrogens on each face, which extra anions balance (two H₂O in an oxide). Restraints kept it within 21 Å, the anions apart, and each hydrogen on an anion near its face. That potential, with D3's dispersion, laid the sheet on the film and set the stack's height. Then r²SCAN+rVV10 relaxed its atoms for up to about eight steps at Γ, and r²SCAN at one other k-point lined up the sheet and the film's middle by the potentials at their atoms. The insulator's edges are medians over 6 cells of the glass alone, which PET-MAD quenched and r²SCAN relaxed. They are from PBE0 with 1/ε∞ of exact exchange, in one snapshot of PET-MAD's zero-point and 300 K vibrations. The sheet is cut from the 2H crystal, as r²SCAN+rVV10 relaxes that. Its edges are the free sheet's in HSE06, each moved as spin–orbit coupling moves r²SCAN's. The code is our DFT code, but for the crystal, the spin–orbit shifts and the glass's ε∞, which are VASP's.", "check_against_measurements": {"summary": "This method failed its check, against 20 barriers for holes by photoemission on MoS₂ and WS₂ of one or more layers. A change of insulator was 1.31 eV off (root mean square), where 0.5 was allowed and predicting no change gives 1.28. The values were 1.0 eV off, and the worst, one each of TiO₂ and ZnO, 2.5 eV. Three changes of channel on silica were 0.95 eV off, against 0.57. Six conduction edges by internal photoemission were from 0.4 eV too low to 1.4 eV too high. These figures are from before hydrogen was tethered to the anions in the melt. The channel's gap, which the barrier for electrons subtracts, is unchecked, as are the density, the permittivity and the bonds.", "properties": {}}, "caveats": ["The barriers rest on the dipoles of the film's faces, which the potential and the assumed amount of hydrogen set, and the standard errors leave that out. The potential feels no long-range field, and nothing keeps a film unpolarised. So a stack's barriers are for the film's middle, between faces whose own can differ by 2 eV. An insulator that is grown on a sheet may meet it quite differently, and its screening of the sheet's gap isn't included.", "A stack has a gap if r²SCAN gives it over 0.3 eV at its one k-point. The others are averaged in, and the mean is unsound if they are the majority.", "By our own rule, a cell is partly crystallised if its cations' strongest Bragg peak is over half a perfect crystal's. Glassy ones have 0.15 to 0.4 of it, and some lie between.", "The hybrid's gaps of these glasses can miss those of real films by about 2 eV either way. Silica's is 9.9 eV against a measured 8.9 (Afanas'ev and Stesmans, 2000).", "The quick quench leaves defects in some films, such as molecules of water, or silicon with under four anions."], "against_photoemission": "This very pair wasn't compared. In the check's Al₂O₃ on monolayer WS₂, the barrier for holes is 0.32 eV above one group's measured value. This design may miss by another amount.", "this_stack": {"electron_barrier_ev": 1.901, "hole_barrier_ev": 2.983, "r2scan_gap_at_one_k_point_ev": 2.358}, "mean_of_all_stacks": {"electron_barrier_ev": 1.7, "hole_barrier_ev": 3.183, "percent_with_a_gap": 100.0}, "partly_crystallised": false, "strongest_bragg_peak_of_the_cations": 0.26, "closest_pair_across_without_hydrogen": {"atoms": "S–O", "angstrom": 3.07}, "hydrogens_on_no_anion": 0, "oxygens_with_two_or_more_hydrogens": 1, "quench_ps": 14.4, "structure_from_learned_potential": {"lattice_angstrom": [[10.97, 0.0, 0.0], [-5.485, 9.5, 0.0], [0.0, 0.0, 25.834]], "sites_fractional": [["W", 0.1515, 0.6593, 0.0519], ["S", 0.8184, 0.3264, 0.9908], ["S", 0.8182, 0.3264, 0.1117], ["W", 0.3186, 0.9926, 0.0512], ["S", 0.986, 0.6598, 0.9909], ["S", 0.9847, 0.6601, 0.112], ["W", 0.151, 0.1589, 0.0507], ["S", 0.8183, 0.8262, 0.9907], ["S", 0.8188, 0.8271, 0.1116], ["W", 0.3186, 0.494, 0.0516], ["S", 0.9853, 0.1602, 0.9904], ["S", 0.9856, 0.1598, 0.1113], ["W", 0.4853, 0.8262, 0.0516], ["S", 0.1526, 0.4937, 0.9911], ["S", 0.1516, 0.4925, 0.1121], ["W", 0.4859, 0.3265, 0.051], ["S", 0.1524, 0.9925, 0.9906], ["S", 0.152, 0.9936, 0.1113], ["W", 0.6521, 0.6596, 0.0514], ["S", 0.3192, 0.3286, 0.9914], ["S", 0.3177, 0.3252, 0.1104], ["W", 0.8184, 0.9931, 0.051], ["S", 0.485, 0.6597, 0.9911], ["S", 0.4856, 0.6598, 0.1121], ["W", 0.6518, 0.1595, 0.0512], ["S", 0.3182, 0.825, 0.9915], ["S", 0.319, 0.8271, 0.112], ["W", 0.8187, 0.4931, 0.0513], ["S", 0.485, 0.1594, 0.9908], ["S", 0.4848, 0.1599, 0.1116], ["W", 0.9849, 0.826, 0.0512], ["S", 0.6521, 0.4932, 0.9907], ["S", 0.6513, 0.4926, 0.1117], ["W", 0.985, 0.3264, 0.0512], ["S", 0.6506, 0.9922, 0.9906], ["S", 0.6522, 0.9933, 0.1117], ["O", 0.8808, 0.0921, 0.6467], ["O", 0.4087, 0.6201, 0.6912], ["O", 0.3441, 0.0429, 0.7843], ["Al", 0.0565, 0.904, 0.7197], ["Al", 0.8972, 0.0706, 0.5738], ["O", 0.5737, 0.7468, 0.5257], ["Al", 0.9971, 0.8599, 0.3643], ["O", 0.492, 0.1834, 0.692], ["O", 0.7789, 0.4902, 0.4331], ["Al", 0.7235, 0.7507, 0.7549], ["O", 0.467, 0.9264, 0.6857], ["Al", 0.4463, 0.0484, 0.6423], ["O", 0.8969, 0.8943, 0.7344], ["O", 0.1152, 0.6076, 0.4108], ["Al", 0.9752, 0.1378, 0.3082], ["O", 0.3346, 0.4758, 0.8585], ["O", 0.8845, 0.4216, 0.3441], ["Ti", 0.4056, 0.6304, 0.8182], ["O", 0.8976, 0.2675, 0.8181], ["O", 0.8285, 0.8771, 0.594], ["O", 0.9511, 0.209, 0.3681], ["O", 0.305, 0.0334, 0.3268], ["Al", 0.6917, 0.3663, 0.4826], ["O", 0.2693, 0.4065, 0.4209], ["O", 0.4088, 0.2909, 0.321], ["Al", 0.5498, 0.0591, 0.4214], ["Al", 0.2281, 0.2803, 0.6338], ["Al", 0.7388, 0.2581, 0.5838], ["Al", 0.9819, 0.8405, 0.4894], ["O", 0.4175, 0.6957, 0.3919], ["O", 0.0085, 0.8223, 0.6562], ["Al", 0.9685, 0.5598, 0.5442], ["O", 0.6096, 0.8405, 0.6316], ["Al", 0.3972, 0.3982, 0.4743], ["O", 0.2705, 0.208, 0.4848], ["O", 0.4203, 0.3239, 0.7919], ["Al", 0.648, 0.7452, 0.5868], ["O", 0.1614, 0.2587, 0.2938], ["O", 0.0866, 0.7691, 0.3449], ["Al", 0.2458, 0.0944, 0.4319], ["O", 0.0231, 0.546, 0.7903], ["O", 0.1327, 0.0976, 0.6198], ["O", 0.0772, 0.2163, 0.5542], ["O", 0.6451, 0.3946, 0.6192], ["O", 0.6776, 0.8898, 0.7328], ["O", 0.5013, 0.7656, 0.8666], ["O", 0.8653, 0.5301, 0.701], ["Al", 0.0971, 0.2634, 0.409], ["Al", 0.0222, 0.6674, 0.6724], ["O", 0.834, 0.3265, 0.6413], ["Al", 0.1823, 0.6742, 0.7567], ["O", 0.7985, 0.4055, 0.5382], ["Al", 0.231, 0.4656, 0.7027], ["Al", 0.1217, 0.9339, 0.6081], ["O", 0.2293, 0.5163, 0.7721], ["O", 0.179, 0.1631, 0.3858], ["Al", 0.5163, 0.5398, 0.6791], ["Al", 0.1954, 0.1499, 0.5486], ["Ti", 0.6829, 0.3636, 0.6822], ["Al", 0.6056, 0.9977, 0.7323], ["O", 0.6202, 0.159, 0.3571], ["Al", 0.7388, 0.2258, 0.791], ["O", 0.552, 0.6242, 0.7843], ["O", 0.7816, 0.6386, 0.7873], ["O", 0.333, 0.3671, 0.6888], ["Ti", 0.3595, 0.1766, 0.7427], ["O", 0.0891, 0.493, 0.5452], ["O", 0.0801, 0.9246, 0.4306], ["Al", 0.8099, 0.2355, 0.3369], ["O", 0.3985, 0.9513, 0.8847], ["Al", 0.5267, 0.4065, 0.5768], ["O", 0.3707, 0.9019, 0.401], ["O", 0.3163, 0.4745, 0.516], ["Al", 0.4569, 0.7391, 0.3227], ["O", 0.0135, 0.9927, 0.3196], ["O", 0.3416, 0.7871, 0.2997], ["O", 0.1671, 0.4075, 0.6346], ["Al", 0.6054, 0.471, 0.7884], ["O", 0.6799, 0.2051, 0.4637], ["O", 0.5797, 0.4517, 0.8615], ["Al", 0.3465, 0.3888, 0.2855], ["O", 0.5518, 0.3987, 0.5083], ["O", 0.4289, 0.1534, 0.4185], ["Ti", 0.7913, 0.8941, 0.6706], ["O", 0.3917, 0.3849, 0.2221], ["O", 0.9737, 0.6857, 0.5048], ["Ti", 0.9549, 0.5782, 0.3816], ["O", 0.3387, 0.7777, 0.792], ["O", 0.7431, 0.1779, 0.7228], ["O", 0.6343, 0.841, 0.313], ["Al", 0.8928, 0.2374, 0.6809], ["O", 0.409, 0.5486, 0.3178], ["Al", 0.1186, 0.367, 0.5173], ["O", 0.3368, 0.6834, 0.5973], ["O", 0.0305, 0.6183, 0.608], ["Al", 0.2734, 0.8621, 0.339], ["Al", 0.875, 0.5541, 0.7689], ["O", 0.1825, 0.0803, 0.7213], ["Al", 0.7259, 0.6168, 0.4254], ["O", 0.8456, 0.6948, 0.3741], ["Al", 0.8088, 0.1435, 0.4829], ["O", 0.2787, 0.9451, 0.6207], ["O", 0.5674, 0.1306, 0.5943], ["O", 0.0982, 0.9598, 0.5385], ["Al", 0.41, 0.9517, 0.8182], ["O", 0.8559, 0.0073, 0.5049], ["O", 0.0018, 0.2749, 0.4643], ["O", 0.5362, 0.5255, 0.425], ["O", 0.6931, 0.6978, 0.6864], ["O", 0.8309, 0.1455, 0.2843], ["Al", 0.7025, 0.8644, 0.48], ["O", 0.0827, 0.763, 0.7394], ["Al", 0.3817, 0.6602, 0.5327], ["Al", 0.4085, 0.5349, 0.3863], ["O", 0.3113, 0.1965, 0.8914], ["Al", 0.2088, 0.1275, 0.3161], ["O", 0.5885, 0.0507, 0.7963], ["O", 0.2317, 0.1058, 0.2395], ["O", 0.7189, 0.3775, 0.7832], ["O", 0.6601, 0.9809, 0.4454], ["O", 0.3257, 0.7402, 0.4917], ["O", 0.5483, 0.5642, 0.6053], ["Al", 0.4667, 0.1831, 0.3506], ["O", 0.1698, 0.6229, 0.6868], ["Al", 0.1558, 0.5565, 0.6122], ["O", 0.5922, 0.4502, 0.7155], ["Al", 0.4372, 0.7672, 0.6548], ["O", 0.3474, 0.2888, 0.5834], ["Al", 0.3891, 0.3512, 0.8572], ["O", 0.791, 0.7673, 0.4661], ["O", 0.8149, 0.171, 0.5517], ["Al", 0.0408, 0.3928, 0.7851], ["Al", 0.2965, 0.7278, 0.4278], ["O", 0.0406, 0.3304, 0.7213], ["H", 0.2769, 0.0525, 0.2307], ["H", 0.2855, 0.1987, 0.2219], ["H", 0.3843, 0.4393, 0.1946], ["H", 0.6757, 0.9322, 0.2964], ["H", 0.3823, 0.0222, 0.8999], ["H", 0.4755, 0.8241, 0.8867], ["H", 0.2159, 0.1509, 0.9031], ["H", 0.6318, 0.5275, 0.8853]]}, "structure_after_r2scan": {"lattice_angstrom": [[10.97, 0.0, 0.0], [-5.485, 9.5, 0.0], [0.0, 0.0, 25.834]], "sites_fractional": [["W", 0.0503, 0.5942, 0.0551], ["S", 0.7168, 0.2597, 0.9941], ["S", 0.7173, 0.2615, 0.1157], ["W", 0.2169, 0.9272, 0.0554], ["S", 0.8841, 0.5943, 0.9939], ["S", 0.883, 0.5936, 0.1155], ["W", 0.0491, 0.0934, 0.0555], ["S", 0.7167, 0.7608, 0.9942], ["S", 0.717, 0.7602, 0.1158], ["W", 0.2163, 0.4276, 0.0555], ["S", 0.8833, 0.0938, 0.9945], ["S", 0.883, 0.094, 0.1162], ["W", 0.3837, 0.7611, 0.0554], ["S", 0.0504, 0.4275, 0.9944], ["S", 0.0496, 0.4276, 0.1161], ["W", 0.3831, 0.2607, 0.0552], ["S", 0.0507, 0.9277, 0.9944], ["S", 0.0494, 0.9264, 0.1159], ["W", 0.5503, 0.5941, 0.0549], ["S", 0.2152, 0.2607, 0.9952], ["S", 0.2158, 0.2599, 0.1161], ["W", 0.7168, 0.9272, 0.0553], ["S", 0.383, 0.5941, 0.9945], ["S", 0.3841, 0.5942, 0.116], ["W", 0.5505, 0.094, 0.0553], ["S", 0.2174, 0.761, 0.9944], ["S", 0.2166, 0.7605, 0.1161], ["W", 0.7172, 0.4272, 0.0544], ["S", 0.3837, 0.0941, 0.995], ["S", 0.3837, 0.0943, 0.1161], ["W", 0.8833, 0.7604, 0.0549], ["S", 0.5491, 0.4269, 0.994], ["S", 0.5519, 0.4276, 0.115], ["W", 0.8836, 0.2606, 0.0552], ["S", 0.5504, 0.9272, 0.9947], ["S", 0.5505, 0.9276, 0.1162], ["O", 0.9081, 0.1103, 0.6456], ["O", 0.4356, 0.6387, 0.6899], ["O", 0.3717, 0.0579, 0.7841], ["Al", 0.0839, 0.921, 0.719], ["Al", 0.9243, 0.0883, 0.5727], ["O", 0.6014, 0.7644, 0.5253], ["Al", 0.0221, 0.8751, 0.3633], ["O", 0.5202, 0.2006, 0.6912], ["O", 0.8043, 0.5061, 0.4324], ["Al", 0.7513, 0.7682, 0.7537], ["O", 0.4948, 0.945, 0.6845], ["Al", 0.4734, 0.0665, 0.6411], ["O", 0.9239, 0.913, 0.7322], ["O", 0.1415, 0.626, 0.4106], ["Al", 0.9996, 0.153, 0.3069], ["O", 0.362, 0.4966, 0.8558], ["O", 0.9111, 0.4384, 0.3435], ["Ti", 0.4347, 0.6499, 0.816], ["O", 0.9258, 0.2852, 0.8176], ["O", 0.8557, 0.8945, 0.5939], ["O", 0.9763, 0.224, 0.3671], ["O", 0.3301, 0.0491, 0.3257], ["Al", 0.7172, 0.3824, 0.4817], ["O", 0.2941, 0.4218, 0.4198], ["O", 0.4333, 0.3062, 0.3192], ["Al", 0.5761, 0.0764, 0.4202], ["Al", 0.2557, 0.2975, 0.6336], ["Al", 0.7632, 0.2731, 0.5826], ["Al", 0.0074, 0.8575, 0.4886], ["O", 0.4423, 0.7104, 0.3903], ["O", 0.0382, 0.8392, 0.6553], ["Al", 0.9934, 0.5751, 0.5435], ["O", 0.6357, 0.8581, 0.6304], ["Al", 0.4231, 0.4153, 0.4732], ["O", 0.2968, 0.2254, 0.4839], ["O", 0.4496, 0.3405, 0.7913], ["Al", 0.6755, 0.7623, 0.5863], ["O", 0.1852, 0.273, 0.2932], ["O", 0.112, 0.7855, 0.3439], ["Al", 0.2713, 0.1104, 0.4313], ["O", 0.0511, 0.5628, 0.7895], ["O", 0.1603, 0.115, 0.6189], ["O", 0.104, 0.2338, 0.5529], ["O", 0.6711, 0.4122, 0.6182], ["O", 0.7034, 0.9072, 0.7321], ["O", 0.5323, 0.7832, 0.8644], ["O", 0.8924, 0.5465, 0.7], ["Al", 0.1222, 0.2779, 0.4079], ["Al", 0.0495, 0.684, 0.6714], ["O", 0.8551, 0.3389, 0.6408], ["Al", 0.2097, 0.6911, 0.7557], ["O", 0.8238, 0.4209, 0.5374], ["Al", 0.2581, 0.4837, 0.7015], ["Al", 0.1495, 0.9516, 0.607], ["O", 0.257, 0.5348, 0.7704], ["O", 0.2046, 0.1783, 0.3849], ["Al", 0.5429, 0.558, 0.6786], ["Al", 0.2223, 0.1675, 0.5478], ["Ti", 0.7104, 0.383, 0.6811], ["Al", 0.6307, 0.0149, 0.7324], ["O", 0.6461, 0.1762, 0.356], ["Al", 0.7665, 0.2433, 0.7909], ["O", 0.5788, 0.6398, 0.7816], ["O", 0.81, 0.6571, 0.7855], ["O", 0.3597, 0.3858, 0.6883], ["Ti", 0.3884, 0.192, 0.7428], ["O", 0.1151, 0.5097, 0.5436], ["O", 0.1058, 0.9398, 0.4297], ["Al", 0.8357, 0.2521, 0.3357], ["O", 0.4199, 0.9515, 0.8845], ["Al", 0.5529, 0.4244, 0.5758], ["O", 0.3977, 0.9184, 0.3991], ["O", 0.3437, 0.4928, 0.5148], ["Al", 0.4794, 0.7522, 0.3208], ["O", 0.0374, 0.0077, 0.3188], ["O", 0.3625, 0.7988, 0.2985], ["O", 0.1935, 0.4245, 0.6335], ["Al", 0.6342, 0.4887, 0.7872], ["O", 0.7059, 0.2216, 0.4629], ["O", 0.6091, 0.4739, 0.8603], ["Al", 0.3694, 0.4032, 0.2837], ["O", 0.5777, 0.4155, 0.5074], ["O", 0.4543, 0.1691, 0.4172], ["Ti", 0.8169, 0.9137, 0.67], ["O", 0.4039, 0.3971, 0.2193], ["O", 0.9956, 0.702, 0.5054], ["Ti", 0.9811, 0.595, 0.3808], ["O", 0.368, 0.7958, 0.7897], ["O", 0.7707, 0.1933, 0.7232], ["O", 0.6566, 0.8534, 0.3109], ["Al", 0.9186, 0.2544, 0.6806], ["O", 0.4325, 0.5628, 0.3163], ["Al", 0.1458, 0.3842, 0.5158], ["O", 0.3627, 0.7004, 0.596], ["O", 0.0546, 0.6312, 0.6073], ["Al", 0.2982, 0.8777, 0.3376], ["Al", 0.9056, 0.5747, 0.7679], ["O", 0.2119, 0.0971, 0.7202], ["Al", 0.7513, 0.6324, 0.4244], ["O", 0.8714, 0.7098, 0.3732], ["Al", 0.8345, 0.1593, 0.4819], ["O", 0.306, 0.9617, 0.6196], ["O", 0.5905, 0.1482, 0.5917], ["O", 0.1244, 0.9773, 0.5377], ["Al", 0.4372, 0.9664, 0.8185], ["O", 0.8815, 0.0229, 0.5041], ["O", 0.0279, 0.2907, 0.4632], ["O", 0.5614, 0.5413, 0.4236], ["O", 0.7202, 0.7161, 0.6851], ["O", 0.8567, 0.1629, 0.2829], ["Al", 0.7282, 0.8808, 0.4787], ["O", 0.1057, 0.7775, 0.7395], ["Al", 0.4097, 0.6784, 0.5316], ["Al", 0.4327, 0.5492, 0.3846], ["O", 0.3299, 0.2241, 0.8915], ["Al", 0.2333, 0.1423, 0.315], ["O", 0.6153, 0.0686, 0.7966], ["O", 0.2514, 0.1179, 0.2384], ["O", 0.7475, 0.3962, 0.7823], ["O", 0.6863, 0.9975, 0.4442], ["O", 0.3558, 0.7592, 0.4902], ["O", 0.5745, 0.5816, 0.6044], ["Al", 0.4918, 0.1991, 0.3492], ["O", 0.1967, 0.6417, 0.6857], ["Al", 0.1821, 0.5727, 0.6107], ["O", 0.6185, 0.4675, 0.7144], ["Al", 0.4632, 0.7851, 0.6536], ["O", 0.3742, 0.3068, 0.5827], ["Al", 0.4183, 0.3736, 0.8559], ["O", 0.8168, 0.784, 0.4645], ["O", 0.8401, 0.1867, 0.5509], ["Al", 0.0693, 0.4099, 0.7848], ["Al", 0.3243, 0.7456, 0.4266], ["O", 0.0673, 0.3488, 0.7204], ["H", 0.2993, 0.0679, 0.2285], ["H", 0.2976, 0.2088, 0.2194], ["H", 0.3958, 0.4546, 0.1932], ["H", 0.7003, 0.9439, 0.2939], ["H", 0.3883, 0.0051, 0.9039], ["H", 0.5061, 0.8397, 0.8859], ["H", 0.2456, 0.2048, 0.9091], ["H", 0.6605, 0.5539, 0.8825]]}, "definitions": "The barrier for holes is the channel's valence edge less the insulator's, and that for electrons is the insulator's conduction edge less the channel's. By our own rule, the glass's valence edge passes over one filled level for every 20 anions, which in oxides usually puts it 0.2 to 0.7 eV under the highest, and with nitrogen can put it further. Its conduction edge passes over up to as many empty levels that are spread over fewer than ten atoms.", "run_times": ["r²SCAN and HSE06 on the channel in our DFT code, 2 runs (3 to 12 atoms): 22 to 28 s each on 16 vCPUs (AMD EPYC, Intel Xeon).", "melt, quench and vibrations of the glass with PET-MAD, 6 runs (125 atoms): 1,057 to 2,979 s each on 4 vCPUs (AMD EPYC, Intel Xeon).", "r²SCAN relaxation of the glass in our DFT code, 6 runs (125 atoms): 115 to 722 s each on 16 vCPUs (AMD EPYC, Intel Xeon).", "levels of the glass in our DFT code, once with HSE06 and twice with dielectric-dependent PBE0, 6 runs (125 atoms): 191 to 329 s each on 16 vCPUs (AMD EPYC).", "melt and quench of the film with PET-MAD, 16 runs (142 atoms): 2,288 to 2,883 s each on 4 vCPUs (AMD EPYC).", "relaxation of the sheet on the film with PET-MAD and D3, 16 runs (178 atoms): 428 to 734 s each on 4 vCPUs (AMD EPYC).", "r²SCAN+rVV10 relaxation of the stack in our DFT code, 16 runs (178 atoms): 55 to 167 s each on 16 vCPUs (AMD EPYC, Intel Xeon)."]}